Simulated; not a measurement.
{"material": "amorphous SiO₂/largely crystalline HfO₂ with an oxide layer of 75% In and 25% Ge", "family": "dipole layers between amorphous silica and largely crystalline hafnia", "design": {"dopant": "Ge", "codopant": "In", "share": 75}, "added_cations_1e14_per_cm2": {"Ge": 1.81, "In": 5.44}, "method": "Learned potentials made this structure. NEP89 quenched the two films, and PET-MAD relaxed them, and then, with every mass set to 25 u, melted the middle of the stack at 5000 K, held it at 3200 K for 4.5 ps, cooled it to 1400 K in 9 ps and then to 100 K, and relaxed it. r²SCAN at 500 eV (PAW, Γ point, dipole correction) then relaxed it for up to 12 steps, towards 0.12 eV/Å. Atoms tagged 0 stayed where the potentials put them, and those tagged 2 moved as one body. The undoped stacks' and crystalline oxides' values were calculated beforehand in the DFT code, with the same PAW files. A threshold shift is the vacuum step of a blank, which is the same stack with a layer of HfO₂, less this stack's.", "check_against_measurements": "This method missed its check: for six elements, differences between mean shifts were 0.32 V off, where 0.25 was allowed and predicting no change gives 0.44. That supports a large change's direction, and not its size. The other quantities are unchecked. No measured shift was compared for Ge. No measured shift was compared for In.", "limits": "There is no silicon channel, gate metal or fixed charge, and the layer was put at the interface by hand. The potentials have no explicit long-range electrostatics. PET-MAD's energies favour large dipoles more than r²SCAN's do, so it probably exaggerates differences between layers. The slab's free faces can set its gap. The melt's height is fixed by an assumed volume for each oxide, which the added thickness mostly repeats.", "note": "This is one small glass. Its step scatters from glass to glass by 0.6 to 1.2 V, depending on the layer, so only the mean of many is a prediction. A state's shares are as the DFT code divides it among the atoms, and another division would give other shares.", "zero_of_the_shifts": "The blank only adds HfO₂ to HfO₂, which should shift nothing, yet its vacuum step lies 0.26 ± 0.05 V from that of the stack with no layer, for an unknown cause. So the zero of these shifts is unsure by about that much, and those from the blank were mostly more negative than the measured ones. This layer's mean shift is negative from the blank and positive from the stack with no layer, so the calculation doesn't show which way it moves a threshold.", "threshold_shift_of_all_cells_V": {"mean": -0.143, "standard_error": 0.076, "cells": 127, "mean_from_the_stack_with_no_layer": 0.118}, "r2SCAN": {"vacuum_step_hafnia_less_silica_eV": -1.037, "slab_gap_eV": 2.994, "highest_filled_state_shares": {"O": 0.95, "Si": 0.0, "Hf": 0.04, "In": 0.0, "Ge": 0.0}, "lowest_empty_state_shares": {"O": 0.56, "Si": 0.02, "Hf": 0.03, "In": 0.35, "Ge": 0.03}, "threshold_shift_V": -0.547, "largest_force_left_eV_per_angstrom": 0.111, "dopants": {"Ge": {"effective_coordination_number": 3.95, "oxygen_bond_angstrom": 1.757, "share_of_its_oxygens_on_Si": 0.12, "share_of_its_oxygens_on_Hf": 0.5}, "In": {"effective_coordination_number": 4.28, "oxygen_bond_angstrom": 2.111, "share_of_its_oxygens_on_Si": 0.25, "share_of_its_oxygens_on_Hf": 0.6}}, "Si_O_Si_bridges": 45, "oxygens_on_one_Si": 6, "O_O_bonds": 0}, "structure_from_the_learned_potentials": {"cell_angstrom": [10.5, 10.5, 29.0], "elements": "O O Si O O O O Si O O O Si O O O Si O Si Si O O O O O O O Si O Si Si O O O Si O O Si O Si O Si O O O O Si O O Si O Si O O O O Si O O Si O O Si Si O O Si Si O Si Si O O O Hf O Hf O Hf Hf Hf Hf Hf O O O O O Hf O O O O O O O Hf O Hf O Hf O Hf O O Hf O Hf O Hf O O O Hf O O O O Hf O O O O O Hf O Hf Hf O O O Hf O Hf O O O O Hf O Hf O O O O In O O O O O O Ge O O O In O In O In In In O Ge O", "tags": "011101100111100111110100110110010101000001100110000011000111101100001101111222121222221211121211222122211122121111222122121211211211111122222121111111111111111111111", "positions_angstrom": [[8.967, 6.445, 8.236], [9.855, 0.029, 13.037], [1.446, 3.487, 11.974], [5.13, 6.724, 9.795], [9.405, 0.626, 8.123], [9.066, 6.535, 12.357], [9.265, 4.807, 10.401], [9.169, 3.607, 6.368], [5.308, 5.463, 5.409], [7.301, 0.863, 12.958], [7.917, 8.876, 12.592], [7.802, 7.431, 11.92], [3.953, 7.664, 11.866], [7.286, 8.563, 8.0], [1.901, 3.538, 7.65], [0.186, 1.255, 13.742], [8.468, 0.136, 10.675], [2.03, 4.346, 9.038], [9.595, 10.358, 9.532], [2.683, 9.474, 9.658], [4.008, 9.13, 7.489], [3.614, 4.712, 9.177], [6.119, 5.39, 7.841], [0.86, 5.498, 8.91], [2.77, 1.264, 10.82], [5.516, 6.763, 15.13], [3.455, 10.267, 8.485], [8.711, 4.017, 13.061], [1.908, 10.388, 10.762], [6.698, 5.622, 6.29], [3.082, 10.198, 5.327], [0.45, 0.268, 10.291], [2.336, 0.606, 7.661], [8.391, 10.394, 12.304], [7.866, 4.524, 5.942], [0.516, 2.282, 12.526], [9.377, 0.523, 6.496], [7.292, 7.122, 5.934], [1.704, 3.716, 6.047], [3.676, 7.601, 5.194], [1.979, 0.696, 6.066], [2.186, 9.598, 12.148], [6.383, 6.741, 12.248], [3.804, 6.419, 7.374], [4.608, 0.813, 9.007], [4.435, 3.618, 12.361], [4.725, 10.264, 11.562], [8.884, 2.026, 6.043], [8.414, 7.812, 8.911], [9.402, 3.874, 7.953], [4.685, 5.792, 8.565], [0.396, 0.261, 5.918], [1.621, 3.515, 10.362], [2.875, 3.414, 12.728], [2.661, 4.949, 5.484], [9.754, 5.168, 8.858], [0.123, 4.007, 5.685], [0.589, 4.83, 12.355], [3.763, 9.182, 12.358], [4.523, 5.073, 11.707], [7.753, 7.534, 10.322], [7.172, 8.71, 6.366], [9.501, 5.017, 12.014], [4.998, 2.464, 11.303], [8.358, 9.813, 5.997], [4.127, 9.036, 5.873], [3.829, 6.07, 5.791], [2.122, 2.226, 5.49], [5.019, 6.559, 11.401], [4.385, 1.102, 10.661], [5.762, 9.239, 5.7], [9.684, 8.787, 9.145], [5.568, 7.321, 18.155], [7.319, 3.166, 18.359], [0.384, 9.831, 16.508], [3.863, 9.489, 22.272], [0.361, 5.607, 23.752], [2.11, 1.652, 23.375], [3.972, 8.557, 18.523], [7.358, 4.245, 22.282], [5.618, 5.911, 19.667], [2.111, 6.904, 23.38], [9.101, 5.655, 21.8], [7.363, 8.052, 23.806], [9.099, 0.404, 21.788], [0.361, 8.05, 23.802], [5.671, 9.842, 18.237], [0.36, 4.241, 22.277], [7.342, 7.074, 20.047], [3.872, 9.808, 20.153], [7.387, 1.812, 19.875], [5.614, 8.374, 21.991], [0.532, 4.048, 16.299], [2.11, 5.654, 21.796], [0.198, 7.058, 19.594], [0.597, 8.653, 18.232], [7.358, 2.8, 23.804], [7.36, 9.49, 22.272], [9.107, 3.128, 21.988], [9.007, 5.82, 19.632], [9.11, 8.374, 21.988], [0.36, 9.49, 22.273], [7.355, 0.358, 23.746], [0.33, 4.546, 20.127], [7.248, 8.49, 18.535], [0.484, 9.795, 20.075], [9.106, 1.654, 23.374], [5.609, 3.128, 21.99], [2.115, 0.789, 19.673], [5.612, 5.656, 21.798], [3.845, 1.838, 19.913], [8.381, 6.84, 17.881], [0.468, 3.405, 18.361], [7.34, 9.79, 20.168], [3.862, 0.355, 23.745], [2.112, 3.125, 21.985], [0.361, 2.798, 23.797], [9.081, 0.572, 19.668], [5.608, 0.405, 21.786], [3.861, 8.049, 23.802], [7.323, 4.48, 20.085], [2.111, 8.375, 21.988], [8.775, 1.634, 17.746], [5.612, 6.904, 23.384], [3.707, 4.276, 16.436], [3.882, 3.356, 18.325], [5.609, 1.65, 23.375], [8.056, 8.798, 16.142], [3.948, 4.525, 20.031], [0.353, 0.357, 23.745], [5.578, 0.736, 19.685], [2.633, 6.848, 14.842], [2.054, 6.097, 19.759], [9.111, 9.498, 18.377], [2.276, 7.386, 18.104], [0.243, 1.815, 19.671], [7.358, 5.608, 23.762], [9.11, 6.905, 23.384], [3.858, 2.797, 23.804], [3.861, 4.241, 22.279], [2.108, 0.402, 21.792], [2.033, 4.756, 18.289], [3.861, 5.607, 23.754], [3.869, 7.07, 20.011], [2.29, 10.177, 15.859], [9.526, 1.833, 14.822], [7.271, 3.456, 15.755], [9.081, 4.284, 18.193], [5.821, 4.635, 18.014], [2.163, 2.2, 18.056], [3.81, 8.877, 16.392], [8.968, 7.246, 16.24], [5.539, 2.121, 18.069], [8.519, 6.025, 15.133], [1.577, 0.904, 14.453], [9.051, 0.181, 16.271], [0.184, 7.206, 16.639], [9.269, 4.122, 15.322], [5.379, 3.574, 13.689], [1.934, 5.635, 16.299], [7.239, 2.673, 13.724], [5.572, 4.809, 15.734], [4.068, 9.167, 13.944], [4.11, 7.739, 15.045], [2.306, 9.966, 18.138]]}, "structure_after_r2SCAN": {"cell_angstrom": [10.5, 10.5, 29.0], "elements": "O O Si O O O O Si O O O Si O O O Si O Si Si O O O O O O O Si O Si Si O O O Si O O Si O Si O Si O O O O Si O O Si O Si O O O O Si O O Si O O Si Si O O Si Si O Si Si O O O Hf O Hf O Hf Hf Hf Hf Hf O O O O O Hf O O O O O O O Hf O Hf O Hf O Hf O O Hf O Hf O Hf O O O Hf O O O O Hf O O O O O Hf O Hf Hf O O O Hf O Hf O O O O Hf O Hf O O O O In O O O O O O Ge O O O In O In O In In In O Ge O", "tags": "011101100111100111110100110110010101000001100110000011000111101100001101111222121222221211121211222122211122121111222122121211211211111122222121111111111111111111111", "positions_angstrom": [[8.967, 6.445, 8.236], [9.799, 0.075, 12.999], [1.426, 3.525, 11.951], [5.118, 6.714, 9.803], [9.405, 0.626, 8.123], [9.124, 6.62, 12.297], [9.263, 4.816, 10.393], [9.169, 3.607, 6.368], [5.308, 5.463, 5.409], [7.259, 0.937, 12.878], [7.852, 8.907, 12.577], [7.801, 7.454, 11.91], [4.04, 7.749, 11.881], [7.286, 8.563, 8.0], [1.901, 3.538, 7.65], [0.099, 1.351, 13.642], [8.44, 0.128, 10.638], [2.037, 4.358, 9.027], [9.592, 10.35, 9.526], [2.682, 9.473, 9.652], [4.008, 9.13, 7.489], [3.624, 4.703, 9.164], [6.119, 5.39, 7.841], [0.86, 5.498, 8.91], [2.753, 1.282, 10.783], [5.519, 6.957, 15.049], [3.455, 10.267, 8.485], [8.672, 4.14, 13.039], [1.909, 10.395, 10.751], [6.698, 5.622, 6.29], [3.082, 10.198, 5.327], [0.441, 0.248, 10.297], [2.336, 0.606, 7.661], [8.334, 10.422, 12.267], [7.866, 4.524, 5.942], [0.422, 2.34, 12.398], [9.377, 0.523, 6.496], [7.292, 7.122, 5.934], [1.704, 3.716, 6.047], [3.676, 7.601, 5.194], [1.979, 0.696, 6.066], [2.22, 9.632, 12.141], [6.423, 6.673, 12.226], [3.804, 6.419, 7.374], [4.608, 0.813, 9.007], [4.401, 3.655, 12.357], [4.753, 10.343, 11.517], [8.884, 2.026, 6.043], [8.414, 7.812, 8.911], [9.402, 3.874, 7.953], [4.685, 5.792, 8.565], [0.396, 0.261, 5.918], [1.633, 3.541, 10.351], [2.842, 3.405, 12.729], [2.661, 4.949, 5.484], [9.754, 5.168, 8.858], [0.123, 4.007, 5.685], [0.598, 4.883, 12.35], [3.813, 9.272, 12.325], [4.423, 5.138, 11.754], [7.731, 7.561, 10.312], [7.172, 8.71, 6.366], [9.514, 5.083, 11.99], [4.954, 2.546, 11.255], [8.358, 9.813, 5.997], [4.127, 9.036, 5.873], [3.829, 6.07, 5.791], [2.122, 2.226, 5.49], [5.026, 6.577, 11.414], [4.372, 1.166, 10.629], [5.762, 9.239, 5.7], [9.689, 8.78, 9.136], [5.548, 7.6, 18.023], [7.309, 3.444, 18.182], [0.342, 9.98, 16.343], [3.846, 9.797, 22.121], [0.345, 5.916, 23.601], [2.094, 1.96, 23.225], [3.953, 8.831, 18.41], [7.342, 4.553, 22.131], [5.605, 6.195, 19.52], [2.095, 7.213, 23.229], [9.085, 5.963, 21.65], [7.347, 8.361, 23.656], [9.082, 0.712, 21.638], [0.344, 8.359, 23.652], [5.654, 10.128, 18.095], [0.344, 4.55, 22.127], [7.323, 7.366, 19.912], [3.843, 10.114, 20.007], [7.38, 2.104, 19.709], [5.597, 8.683, 21.84], [0.52, 4.211, 16.111], [2.093, 5.962, 21.646], [0.166, 7.327, 19.466], [0.57, 8.895, 18.109], [7.342, 3.108, 23.654], [7.344, 9.799, 22.122], [9.091, 3.437, 21.838], [8.988, 6.099, 19.486], [9.094, 8.683, 21.837], [0.343, 9.798, 22.123], [7.339, 0.666, 23.596], [0.324, 4.819, 19.969], [7.224, 8.766, 18.396], [0.47, 10.078, 19.922], [9.09, 1.962, 23.224], [5.593, 3.436, 21.84], [2.1, 1.072, 19.53], [5.596, 5.965, 21.648], [3.834, 2.133, 19.756], [8.36, 7.112, 17.76], [0.438, 3.66, 18.216], [7.323, 10.087, 20.017], [3.846, 0.663, 23.594], [2.096, 3.433, 21.835], [0.345, 3.106, 23.647], [9.067, 0.86, 19.528], [5.592, 0.713, 21.636], [3.845, 8.358, 23.652], [7.307, 4.768, 19.923], [2.095, 8.683, 21.837], [8.808, 1.915, 17.603], [5.596, 7.212, 23.234], [3.682, 4.46, 16.257], [3.859, 3.621, 18.178], [5.592, 1.959, 23.224], [8.018, 9.03, 16.022], [3.902, 4.821, 19.868], [0.336, 0.665, 23.594], [5.569, 1.028, 19.533], [2.634, 7.074, 14.72], [2.044, 6.355, 19.605], [9.087, 9.784, 18.237], [2.244, 7.686, 18.02], [0.226, 2.099, 19.541], [7.341, 5.916, 23.612], [9.093, 7.213, 23.233], [3.841, 3.105, 23.654], [3.844, 4.55, 22.128], [2.091, 0.71, 21.642], [1.998, 5.037, 18.099], [3.844, 5.915, 23.603], [3.861, 7.353, 19.882], [2.258, 10.385, 15.75], [9.428, 1.966, 14.688], [7.258, 3.637, 15.714], [9.074, 4.572, 18.012], [5.79, 4.912, 17.859], [2.142, 2.474, 17.918], [3.78, 9.089, 16.3], [8.936, 7.482, 16.109], [5.525, 2.397, 17.915], [8.43, 6.249, 15.034], [1.511, 1.081, 14.345], [9.029, 0.39, 16.174], [0.154, 7.379, 16.507], [9.215, 4.37, 15.244], [5.38, 3.614, 13.658], [1.9, 5.804, 16.094], [7.263, 2.716, 13.732], [5.561, 4.994, 15.596], [4.158, 9.354, 13.891], [4.12, 7.938, 14.982], [2.276, 10.256, 17.982]]}, "run_times": ["melt and quench of 2 cells with the learned potential PET-MAD, 64 runs (165 atoms): 2,403 to 6,592 s each on 4 vCPUs (AMD EPYC, Intel Xeon).", "r²SCAN relaxation, 128 runs (165 atoms): 144 to 1,420 s each on 16 vCPUs (AMD EPYC, Intel Xeon).", "HSE06 single point, 4 runs (165 atoms): 436 to 690 s each on 16 vCPUs (AMD EPYC, Intel Xeon)."]}